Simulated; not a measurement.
{"series": "Al(C2H5)2(MeCp)* (MeCp is methylcyclopentadienyl, C6H7), on the clean faces of conductors", "what_changes": "the face", "about": "These values are gathered from the members' own records, and the series may have further members that aren't given here. A pair of members is compared in the methods that have both. The methods disagree on it if two put it in opposite orders, each by more than any stated margin, and it's otherwise too close to tell if one is within that margin. Signs are counted likewise. A percentage is null where the mean size is within the margin. Agreement between methods doesn't show that they're right.", "quantities": [{"quantity": "the energy of Al(C2H5)2(MeCp)(g) → Al(C2H5)2(MeCp)*, in eV", "methods_and_checks": ["Plane-wave PAW DFT. rev-vdW-DF2 made the structures and vibrations, from starts that learned potentials proposed, and r²SCAN+rVV10, optB88-vdW and RPBE are single points on those structures. optB88-vdW is close kin to rev-vdW-DF2, so their agreement shows little, and RPBE has no dispersion, so it binds large fragments too weakly. A star marks what is adsorbed. Each fragment is alone in its cell on a clean face, where a film that grows is crowded and rough. Energies are electronic, with no zero-point energy unless they say so. Against 9 binding energies of H, O and small molecules on Ru, Rh and Ir, derived from measurements, the mean absolute error was 0.33 eV (29% of the mean size) in rev-vdW-DF2, 0.49 (43%) in r²SCAN+rVV10, 0.33 (29%) in optB88-vdW and 0.29 (25%) in RPBE. In rev-vdW-DF2, all of them were too strong. RPBE's error is mostly that of NH₃ and two alkanes, which it binds too weakly or not at all. In rev-vdW-DF2, 7 differences between them of over 0.2 eV (0.61 on average) were 25% off, and 100% had the right sign. So rev-vdW-DF2 missed our pass mark (0.2 eV and 25%, with differences under 50% off and 85% right in sign). Trends between faces are barely tested. No measured case had a halogen, a precursor or a large ligand, or was on Mo or a compound. In all 26 whole reactions that were checked against tabulated enthalpies (of metal halides, carbonyls and RuO₄), all four methods put the way from the gaseous precursor to the film too far uphill, by a mean 1.6 to 1.9 eV a molecule (47% to 57% of the mean size). Their spread doesn't show this error, and how it's shared among the steps is unknown."], "members": [{"member": "Al₃Sc(111)", "rev-vdW-DF2": -1.67, "r²SCAN+rVV10": -1.65, "optB88-vdW": -1.75, "RPBE": 0.09}, {"member": "D0₂₃-ZrAl₃(110)", "note": "In DFT 3 of its 4 starts didn't stay whole, and the lowest of those became Al(C2H5)(MeCp)* + C2H5*, so this minimum may be a high and short-lived one, whose energy is no guide to how strongly the face binds it.", "rev-vdW-DF2": -1.21, "r²SCAN+rVV10": -1.22, "optB88-vdW": -1.29, "RPBE": 0.24}], "agreement": {"margin": 0.05, "all methods but RPBE": {"on_each_member's_sign": {"agree": 2, "disagree": 0}, "on_each_pair's_order": {"agree": 1, "disagree": 0}}, "all methods": {"on_each_member's_sign": {"agree": 0, "disagree": 2}, "on_each_pair's_order": {"agree": 1, "disagree": 0}}, "r²SCAN+rVV10 against rev-vdW-DF2": {"on_each_member's_sign": {"agree": 2, "disagree": 0}, "on_each_pair's_order": {"agree": 1, "disagree": 0}, "mean_difference": 0.005, "mean_absolute_difference_as_percent_of_the_mean_size": 1.0, "mean_absolute_difference_in_changes_between_members_as_percent_of_their_mean_size": 6.5}, "optB88-vdW against rev-vdW-DF2": {"on_each_member's_sign": {"agree": 2, "disagree": 0}, "on_each_pair's_order": {"agree": 1, "disagree": 0}, "mean_difference": -0.08, "mean_absolute_difference_as_percent_of_the_mean_size": 5.6, "mean_absolute_difference_in_changes_between_members_as_percent_of_their_mean_size": 0.0}, "RPBE against rev-vdW-DF2": {"on_each_member's_sign": {"agree": 0, "disagree": 2}, "on_each_pair's_order": {"agree": 1, "disagree": 0}, "mean_difference": 1.6, "mean_absolute_difference_as_percent_of_the_mean_size": 111.5, "mean_absolute_difference_in_changes_between_members_as_percent_of_their_mean_size": 67.4}}}]}